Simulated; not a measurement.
{"formula": "CoNi5Ir6", "space_group": "Immm", "property": "Bader charges", "method": {"name": "r²SCAN, with Bader's analysis of the density", "program": "our DFT code", "known_error": "In our tests on over 100 crystals, our DFT code's and VASP's mean charges of an element differed by 0.01 e in the median, and by about 0.3 e at most, in perchlorates, where our DFT code's match a calculation with all the electrons."}, "notes": ["Sites are numbered by element in the order of the structure's list, and are given only where an element's atoms differ by 0.05 e or more.", "A Bader charge is not an oxidation state: in a salt it's usually smaller, and in an alloy it also counts how the atoms share the space.", "Our own script averages the atoms' charges, and gives any maximum of the density on a bond between two like atoms of a non-metal or metalloid to those atoms.", "Electrons between the atoms, as in an electride, count as an atom's unless the density has a maximum there.", "The values leave out spin–orbit coupling.", "The remaining notes are on the crystal's structure and ground state.", "r²SCAN puts the magnetic metals Cr, Fe and Co too low in energy beside many of their compounds, so one that has been made can seem unstable, most of all where that element is among its competing phases.", "r²SCAN can give a metal moments that are too large, or that the real one lacks, and can choose the wrong order."], "values": {"mean_charges_e": {"Co": 0.57, "Ni": 0.3, "Ir": -0.35}, "charges_of_unlike_sites_e": {"Ni1": 0.34, "Ni2": 0.31, "Ni3": 0.28}, "mean_basin_volumes_Å3": {"Co": 9.3, "Ni": 9.5, "Ir": 15.5}}, "structure": {"cell": {"a": 3.763, "b": 7.066, "c": 11.297}, "sites": [["Co", "2a", 0, 0, 0], ["Ni", "2d", 0.5, 0, 0.5], ["Ni", "4i", 0, 0, 0.3331], ["Ni", "4j", 0.5, 0, 0.1651], ["Ir", "4h", 0, 0.2485, 0.5], ["Ir", "8l", 0, 0.2507, 0.1675]], "relaxed_in": "r²SCAN", "starting_structure": "a calculated one from the Alexandria database"}, "ground_state": {"method": "r²SCAN", "program": "our DFT code", "energy_above_hull_meV_per_atom": 72, "magnetic_order": "ferrimagnetic"}, "run_times": {"this_property": ["Our DFT code, r²SCAN single point with Bader charges (12 atoms, 675 k-points, spin-polarised): 1.7 min on 16 vCPUs (Intel Xeon)."]}}